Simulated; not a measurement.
{"formula": "Sr2MgBiSb", "space_group": "Cmc2_1", "property": "spontaneous polarisation and its reversal", "method": {"name": "r²SCAN+rVV10, with a search for a non-polar structure from which the Berry phase could be followed, at 0 K", "program": "The DFT code, with our own scripts for that search", "known_error": "In our tests on eight crystals a second program repeated the reference's energy within about 4 meV per atom, but those references all had sound paths to their crystals, and lay less than 200 meV per atom above them."}, "notes": ["The reference was relaxed with its symmetry held, and is given with its own axes, origin and order of sites.", "The search went on to far references, which take a large shear, or a shift of over 1.2 Å for some atom or 0.56 Å as a root mean square.", "Of two far references that were found, DFT was given only the one that a learned potential, PET-OMat, chose after relaxing each itself. No value here is the potential's.", "References were sought only in the crystal's primitive cell. An antipolar order that needs a larger cell wasn't tried, and could lie far lower, even below the crystal.", "The values leave out spin–orbit coupling.", "The remaining notes are on the crystal's structure and ground state.", "Without spin–orbit coupling, the gap in r²SCAN+rVV10 of a compound of Pb, Bi or Po can be far wider than the real one, as it is in PbTe and Bi₂Te₃.", "With spin–orbit coupling a gap in r²SCAN+rVV10 is usually too narrow, so it needn't be nearer the real one than the gap without."], "caution": "Some of these results are doubtful; see the notes after them.", "structure": {"cell": {"a": 4.822, "b": 18.128, "c": 7.845}, "sites": [["Sr", "4a", 0, 0.0262, 0], ["Sr", "4a", 0, 0.1993, 0.3149], ["Mg", "4a", 0, 0.4051, 0.1557], ["Bi", "4a", 0, 0.173, 0.7501], ["Sb", "4a", 0, 0.4371, 0.7875]], "relaxed_in": "r²SCAN+rVV10", "starting_structure": "a calculated one from the Open Quantum Materials Database"}, "values": {"spontaneous_polarisation_μC_per_cm2": null, "switching_barrier_upper_bound_meV_per_atom": null, "polar_well_depth_upper_bound_meV_per_atom": null, "ideal_switching_field_upper_bound_MV_per_cm": null, "reference_energy_above_the_crystal_meV_per_atom": 53.5, "reference_structure": {"space_group": "Cmcm", "cell": {"a": 4.953, "b": 18.179, "c": 7.426}, "sites": [["Sr", "4a", 0, 0, 0], ["Sr", "4c", 0, 0.1971, 0.25], ["Mg", "4c", 0, 0.4065, 0.25], ["Bi", "4c", 0, 0.8285, 0.25], ["Sb", "4c", 0, 0.5669, 0.25]]}}, "ground_state": {"method": "r²SCAN+rVV10", "program": "dft", "energy_above_hull_meV_per_atom": 0, "magnetic_order": "none"}, "notes_on_the_results": {"notes": ["No polarisation or barrier is given. The reference is a non-polar structure halfway to the reversed crystal, but it has no gap, or one under 0.15 eV, in r²SCAN+rVV10 (whose gaps are usually too narrow). Each atom is taken straight to a nearby place of its kind in the reversed copy, so routes on which a group turns far, and most on which layers slide, aren't tried.", "With no path to it, a reference this high says little of how firmly the crystal is polar, and no depth is given for the polar well.", "A far one, in space group P4/mbm, lies 416 meV per atom above the crystal. It gives no polarisation, since it has no gap, or one under 0.15 eV, in r²SCAN+rVV10 (whose gaps are usually too narrow)."]}, "run_times": {"this_property": ["r²SCAN+rVV10 relaxation (10 atoms, 36 k-points, 6 steps): 29 s on 4 vCPUs (Intel Xeon).", "r²SCAN+rVV10 relaxation, 4 runs (10 atoms): from 9 s (144 k-points, 4 steps) to 23 s (224 k-points, 2 steps) on 16 vCPUs, summing to 58 s.", "r²SCAN+rVV10 single point (10 atoms, 320 k-points): 14 s on 16 vCPUs (Intel Xeon).", "The learned potential PET-OMat, screening of polarisation-switching paths (10 atoms, 2 paths): 12 s on 4 vCPUs (Intel Xeon).", "Together these used 22 vCPU-minutes."]}}